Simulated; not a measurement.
{"formula": "BaMoO3(SeO3)", "space_group": "P2_1/c", "property": "surface energy and band edges", "of": {"face": "(1 1 -1)", "termination": "O, with BaOSe at 0.47 Å and O at 1.06 Å beneath it as cut"}, "method": {"name": "r²SCAN on a slab, with HSE06 for the band edges that are marked so", "program": "dft", "known_error": "In our tests on ten faces, ionisation energies were on average 0.4 eV off in HSE06 and 0.8 in r²SCAN, and up to 1.1 and 1.7 too low (MgO), and seven faces' affinities 0.3 and 0.4 eV off on average, and up to 0.9 and 1.2; the surface energy is untested."}, "notes": ["The cut isn't flat, but goes round some atoms.", "The cut breaks 10.4 Ba–O (2.77 to 3.08 Å) and 1.7 Mo–O (2.21 Å) bonds per nm², for the two new faces together.", "The slab is bare and stoichiometric. A learned potential (PET-OMat) chose its cut and starting positions, from which r²SCAN relaxed it, with its middle held. A reconstruction may have been missed.", "The remaining notes are on the crystal's structure and ground state.", "In a wide-gap oxide of Ti, V, Nb, Ta, Mo or W, the gap in r²SCAN is typically 0 to 15% below the measured edge of absorption, by our tests."], "values": {"surface_energy_J_per_m2": 0.35, "ionisation_energy_eV": 6.55, "electron_affinity_eV": 3.13, "ionisation_energy_hse06_eV": 7.21, "electron_affinity_hse06_eV": 2.78, "gap_at_face_eV": 3.42, "tensile_surface_stress_averaged_over_directions_N_per_m": 0.3, "outer_atoms_move_out_from_slab_middle_A": {"O": -0.18}}, "structure": {"cell": {"a": 6.274, "b": 10.217, "c": 8.399, "beta": 95.21}, "sites": [["Ba", "4e", 0.2335, 0.1906, 0.0124], ["Mo", "4e", 0.2731, 0.5793, 0.2319], ["Se", "4e", 0.2084, 0.6025, 0.8243], ["O", "4e", 0.0611, 0.0173, 0.2254], ["O", "4e", 0.0834, 0.7388, 0.7409], ["O", "4e", 0.1058, 0.6137, 0.0043], ["O", "4e", 0.3114, 0.088, 0.6982], ["O", "4e", 0.3163, 0.5894, 0.4414], ["O", "4e", 0.4927, 0.153, 0.3258]], "relaxed_in": "r²SCAN", "starting_structure": "a calculated one from the Materials Project", "slab": {"atoms": 180, "thickness_A": 23.3, "surface_cell": {"a": 10.02, "b": 11.99, "gamma": 106.7}}}, "ground_state": {"method": "r²SCAN", "program": "dft", "energy_above_hull_meV_per_atom": 0, "magnetic_order": "none"}, "run_times": {"this_property": ["The learned potential PET-OMat, first guess at the structure, which DFT may not use (36 atoms): 12 s on 4 vCPUs (AMD EPYC).", "The learned potential PET-OMat, screening and relaxations of candidate slabs, 4 runs: from 1.8 min (at most 128 atoms, 1 face) to 18 min (at most 128 atoms, 14 faces) on 16 vCPUs, summing to 32 min.", "r²SCAN relaxation in a fixed cell, 9 runs (cell with vacuum): from 37 s (72 atoms, 6 k-points, 8 steps) to 2.9 min (180 atoms, 4 k-points, 9 steps) on 16 vCPUs (AMD EPYC), summing to 12 min.", "r²SCAN single point, 15 runs: from 11 s (36 atoms, 36 k-points) to 1.7 min (180 atoms, 4 k-points, cell with vacuum) on 16 vCPUs (AMD EPYC), summing to 9.6 min.", "r²SCAN single point (36 atoms, 24 k-points): 37 s on 4 vCPUs (AMD EPYC).", "r²SCAN single point with band energies, 4 runs (cell with vacuum): from 84 s (108 atoms, 12 k-points, bands at 20 k-points) to 3.9 min (180 atoms, 4 k-points, bands at 14 k-points) on 16 vCPUs (AMD EPYC), summing to 11 min.", "r²SCAN single point with band energies, 2 runs (36 atoms, 12 k-points, bands at 1 k-point): 25 to 29 s each on 4 vCPUs (AMD EPYC).", "HSE06 single point with band energies (36 atoms, 12 k-points, bands at 2 k-points): 31 s on 16 vCPUs (AMD EPYC).", "HSE06 single point, 4 runs (cell with vacuum): from 69 s (72 atoms, 2 k-points) to 4.6 min (108 atoms, 4 k-points) on 16 vCPUs (AMD EPYC), summing to 9.1 min.", "Together these used 20 vCPU-hours.", "These runs were for 5 cuts of its faces together."]}}